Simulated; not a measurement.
{"formula": "Cs2NpSe2Br2", "space_group": "I4/mmm", "property": "altermagnetism and spin splitting", "method": {"name": "r²SCAN+rVV10", "program": "dft", "known_error": "Its classing of a given order agreed with a second analysis for all 137 antiferromagnets in our tests, so it is as sure as the calculated order and structure."}, "notes": ["These values belong to the calculated collinear order, which may well not be the real one, and another order would have others.", "The values leave out spin–orbit coupling.", "The remaining notes are on the crystal's structure and ground state.", "A partly filled 5f shell has several states in r²SCAN, and a calculation can end in one that is up to 0.1 eV per atom above the lowest, with another gap and another ranking of the magnetic orders.", "The moments on neptunium are the spins alone, without the orbital moment, which opposes the spin and is usually as large or larger. The real moments on neptunium, and their order, may be quite different, or they may vanish.", "r²SCAN puts the filled 5f levels of neptunium too high and the empty ones too low, so the real gap may be much wider than r²SCAN's.", "r²SCAN+rVV10 can choose the wrong magnetic order, or give one to a crystal that really has none."], "caution": "The crystal's structure or ground state is in some doubt; see the notes after the results.", "values": {"is_altermagnet": false, "largest_spin_moment_within_a_sphere_μB": 3.03}, "structure": {"cell": {"a": 5.493, "c": 18.04}, "sites": [["Cs", "4e", 0, 0, 0.3605], ["Np", "2a", 0, 0, 0], ["Se", "4c", 0, 0.5, 0], ["Br", "4e", 0, 0, 0.1601]], "relaxed_in": "r²SCAN+rVV10", "starting_structure": "a calculated one from the Alexandria database"}, "ground_state": {"method": "r²SCAN+rVV10", "program": "dft", "energy_above_hull_meV_per_atom": 76, "magnetic_order": "antiferromagnetic"}, "notes_on_the_results": {"notes": ["In the calculated order, spins are opposed in 3/4 of the Np–Np pairs at 5.49 Å and in half at 7.77 Å. The real crystal's pattern can be another.", "It isn't an altermagnet, since a translation takes one spin's atoms to the other's, which makes the two spins' bands the same at every k-point. None of the orders that were searched is one.", "The remaining notes are on the crystal's structure and ground state.", "The ground state's band edges weren't searched for again with spin–orbit coupling, so its gap with that may be too wide."]}}